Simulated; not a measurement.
{"formula": "LiCoSe2", "space_group": "P-3m1", "property": "effective masses", "method": {"name": "r²SCAN without spin–orbit coupling or phonons, as the bare bands' conductivity masses, averaged over each edge's carriers at 300 K", "program": "The DFT code and BoltzTraP2 26.3.1", "known_error": "We have no test on the edges of a gap that may lie between d levels, whose masses depend strongly on the functional."}, "notes": ["A carrier's mass is the harmonic mean over directions.", "The distance to the next band is the least at one k-point, among the states within 0.1 eV of the edge.", "Coordinates of k are in the reciprocal axes of the conventional cell."], "caution": "Some of these results are doubtful; see the notes after them.", "structure": {"cell": {"a": 3.578, "c": 5.986}, "sites": [["Li", "1a", 0, 0, 0], ["Co", "1b", 0, 0, 0.5], ["Se", "2d", "1/3", "2/3", 0.2932]], "relaxed_in": "r²SCAN", "starting_structure": "a calculated one, made by putting other elements into a structure from the Materials Project or the Crystallography Open Database and relaxing it with the learned potential PET-OMat"}, "values": {"electron_mass_mₑ": 0.77, "electron_masses_by_direction_mₑ": {"in the ab plane": 0.7, "along c": 0.98}, "electron_density_of_states_mass_mₑ": 3.3, "effective_density_of_conduction_states_at_300_K_per_cm3": 1.5e+20, "conduction_bottom_at": "near k = (0.28, 0.28, 0)", "distance_to_the_next_conduction_band_eV": 0.0, "hole_mass_mₑ": 0.73, "hole_masses_by_direction_mₑ": {"in the ab plane": 0.83, "along c": 0.59}, "hole_density_of_states_mass_mₑ": 3.2, "effective_density_of_valence_states_at_300_K_per_cm3": 1.5e+20, "valence_top_at": "near k = (0.09, 0.09, 0)", "distance_to_the_next_valence_band_eV": 0.18}, "ground_state": {"method": "r²SCAN", "program": "dft", "energy_above_hull_meV_per_atom": 17, "magnetic_order": "none"}, "notes_on_the_results": {"notes": ["The gap of these bands, 0.56 eV, is well under HSE06's with spin–orbit coupling, 1.07, but HSE06 can overstate the gaps of such compounds, so either may be the nearer.", "The remaining notes are on the crystal's structure and ground state.", "At its size, the gap in r²SCAN is typically 20 to 40% too narrow, by our tests, and can be under half the real one."]}, "run_times": {"this_property": ["r²SCAN single point with band energies, 6 runs (4 atoms, 450 k-points): from 9 s (bands at 101 k-points) to 15 s (bands at 320 k-points) on 4 vCPUs (Intel Xeon), summing to 73 s.", "BoltzTraP2, band interpolation and Boltzmann transport (4 atoms, 5 bands, 597 irreducible k-points): 10 s on 4 vCPUs (AMD EPYC).", "Together these used 5.5 vCPU-minutes."]}}